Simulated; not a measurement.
{"formula": "C20H36N2O4", "space_group": "P-1", "property": "electric field gradients and quadrupole couplings", "method": {"name": "r²SCAN+rVV10", "program": "dft", "known_error": "In our tests on 74 crystals, 83 quadrupole couplings of various elements lay typically 10% from the measured ones, and within 25% four times in five, though small ones can be far off."}, "notes": ["The gradients are for atoms at rest. Vzz is the tensor's principal value of largest size. A coupling is the size of eQVzz/h, for the isotope's tabulated quadrupole moment Q (Stone, IAEA, INDC(NDS)-0833, 2021). A site's number counts its element's sites in the structure's order.", "Our tests had no ²H, and no ¹⁴N in a molecule. Where water or a CH₃, NH₃ or NH₄ group turns, a measured coupling is an average, and can be far smaller.", "The remaining notes are on the crystal's structure and ground state.", "In a crystal of molecules, the gap in r²SCAN+rVV10 was typically 35 to 45% narrower than by G₀W₀ in our tests."], "caution": "Some of these results are doubtful; see the notes after them.", "structure": {"cell": {"a": 5.375, "b": 6.777, "c": 14.37, "alpha": 83.85, "beta": 82.87, "gamma": 75.92}, "sites": [["C", "2i", 0.0177, 0.2374, 0.1996], ["C", "2i", 0.0354, 0.7979, 0.5172], ["C", "2i", 0.0227, 0.011, 0.2157], ["C", "2i", 0.1692, 0.0886, 0.5302], ["C", "2i", 0.1811, 0.6453, 0.8654], ["C", "2i", 0.1822, 0.419, 0.8805], ["C", "2i", 0.2378, 0.6663, 0.2876], ["C", "2i", 0.2459, 0.8895, 0.2694], ["C", "2i", 0.3744, 0.2962, 0.9466], ["C", "2i", 0.4421, 0.5359, 0.3447], ["H", "2i", -0.0185, 0.3051, 0.2674], ["H", "2i", -0.0122, 0.4037, 0.9085], ["H", "2i", 0.0675, 0.6341, 0.5327], ["H", "2i", 0.0355, 0.9477, 0.1476], ["H", "2i", 0.0503, 0.649, 0.3228], ["H", "2i", 0.1608, 1.0091, 0.7462], ["H", "2i", 0.1421, 0.7123, 0.9335], ["H", "2i", 0.2099, 0.2554, 0.1698], ["H", "2i", 0.2201, 0.3539, 0.8122], ["H", "2i", 0.2424, 0.9557, 0.3359], ["H", "2i", 0.2549, 0.5952, 0.2215], ["H", "2i", 0.3041, 0.1608, 0.5558], ["H", "2i", 0.3378, 0.3557, 0.0159], ["H", "2i", 0.3732, 0.6643, 0.8361], ["H", "2i", 0.3647, 0.1359, 0.956], ["H", "2i", 0.4288, 0.9031, 0.2294], ["H", "2i", 0.431, 0.7416, 0.6058], ["H", "2i", 0.4277, 0.6988, 0.0805], ["O", "2i", 0.3943, 0.4019, 0.6228], ["O", "2i", 0.4258, 0.3427, 0.3561], ["N", "2i", 0.2031, 0.8869, 0.547]], "relaxed_in": "r²SCAN+rVV10", "starting_structure": "a measured one from the Crystallography Open Database"}, "values": {"sites": {"C1": {"Vzz_1e21_V_per_m2": -0.38, "asymmetry": 0.18}, "C2": {"Vzz_1e21_V_per_m2": 3.25, "asymmetry": 0.69}, "C3": {"Vzz_1e21_V_per_m2": -0.32, "asymmetry": 0.8}, "C4": {"Vzz_1e21_V_per_m2": 3.32, "asymmetry": 0.77}, "C5": {"Vzz_1e21_V_per_m2": -0.3, "asymmetry": 0.33}, "C6": {"Vzz_1e21_V_per_m2": -0.42, "asymmetry": 0.61}, "C7": {"Vzz_1e21_V_per_m2": 0.68, "asymmetry": 0.11}, "C8": {"Vzz_1e21_V_per_m2": 0.56, "asymmetry": 0.94}, "C9": {"Vzz_1e21_V_per_m2": 0.33, "asymmetry": 0.36}, "C10": {"Vzz_1e21_V_per_m2": 4.02, "asymmetry": 0.82}, "H1": {"Vzz_1e21_V_per_m2": 2.71, "asymmetry": 0.03, "isotope": "2H", "quadrupole_coupling_size_MHz": 0.187, "highest_NQR_line_MHz": 0.142}, "H2": {"Vzz_1e21_V_per_m2": 2.73, "asymmetry": 0.02, "isotope": "2H", "quadrupole_coupling_size_MHz": 0.189, "highest_NQR_line_MHz": 0.143}, "H3": {"Vzz_1e21_V_per_m2": 2.78, "asymmetry": 0.06, "isotope": "2H", "quadrupole_coupling_size_MHz": 0.192, "highest_NQR_line_MHz": 0.147}, "H4": {"Vzz_1e21_V_per_m2": 2.71, "asymmetry": 0.03, "isotope": "2H", "quadrupole_coupling_size_MHz": 0.187, "highest_NQR_line_MHz": 0.142}, "H5": {"Vzz_1e21_V_per_m2": 2.64, "asymmetry": 0.04, "isotope": "2H", "quadrupole_coupling_size_MHz": 0.182, "highest_NQR_line_MHz": 0.138}, "H6": {"Vzz_1e21_V_per_m2": 2.69, "asymmetry": 0.02, "isotope": "2H", "quadrupole_coupling_size_MHz": 0.186, "highest_NQR_line_MHz": 0.14}, "H7": {"Vzz_1e21_V_per_m2": 2.72, "asymmetry": 0.02, "isotope": "2H", "quadrupole_coupling_size_MHz": 0.188, "highest_NQR_line_MHz": 0.142}, "H8": {"Vzz_1e21_V_per_m2": 2.72, "asymmetry": 0.03, "isotope": "2H", "quadrupole_coupling_size_MHz": 0.188, "highest_NQR_line_MHz": 0.142}, "H9": {"Vzz_1e21_V_per_m2": 2.71, "asymmetry": 0.02, "isotope": "2H", "quadrupole_coupling_size_MHz": 0.187, "highest_NQR_line_MHz": 0.141}, "H10": {"Vzz_1e21_V_per_m2": 2.77, "asymmetry": 0.02, "isotope": "2H", "quadrupole_coupling_size_MHz": 0.191, "highest_NQR_line_MHz": 0.144}, "H11": {"Vzz_1e21_V_per_m2": 2.74, "asymmetry": 0.04, "isotope": "2H", "quadrupole_coupling_size_MHz": 0.189, "highest_NQR_line_MHz": 0.144}, "H12": {"Vzz_1e21_V_per_m2": 2.62, "asymmetry": 0.08, "isotope": "2H", "quadrupole_coupling_size_MHz": 0.181, "highest_NQR_line_MHz": 0.139}, "H13": {"Vzz_1e21_V_per_m2": 2.82, "asymmetry": 0.02, "isotope": "2H", "quadrupole_coupling_size_MHz": 0.195, "highest_NQR_line_MHz": 0.147}, "H14": {"Vzz_1e21_V_per_m2": 2.71, "asymmetry": 0.02, "isotope": "2H", "quadrupole_coupling_size_MHz": 0.187, "highest_NQR_line_MHz": 0.141}, "H15": {"Vzz_1e21_V_per_m2": 2.8, "asymmetry": 0.02, "isotope": "2H", "quadrupole_coupling_size_MHz": 0.194, "highest_NQR_line_MHz": 0.147}, "H16": {"Vzz_1e21_V_per_m2": 2.74, "asymmetry": 0.03, "isotope": "2H", "quadrupole_coupling_size_MHz": 0.189, "highest_NQR_line_MHz": 0.143}, "H17": {"Vzz_1e21_V_per_m2": 2.05, "asymmetry": 0.17, "isotope": "2H", "quadrupole_coupling_size_MHz": 0.142, "highest_NQR_line_MHz": 0.112}, "H18": {"Vzz_1e21_V_per_m2": 2.82, "asymmetry": 0.03, "isotope": "2H", "quadrupole_coupling_size_MHz": 0.195, "highest_NQR_line_MHz": 0.147}, "O1": {"Vzz_1e21_V_per_m2": -14.7, "asymmetry": 0.09, "isotope": "17O", "quadrupole_coupling_size_MHz": 9.09, "highest_NQR_line_MHz": 2.72}, "O2": {"Vzz_1e21_V_per_m2": 12.2, "asymmetry": 0.16, "isotope": "17O", "quadrupole_coupling_size_MHz": 7.57, "highest_NQR_line_MHz": 2.26}, "N": {"Vzz_1e21_V_per_m2": -9.15, "asymmetry": 0.46, "Vzz_axis": "at 59° to its shortest bond (to C)", "isotope": "14N", "quadrupole_coupling_size_MHz": 4.52, "highest_NQR_line_MHz": 3.91}}}, "ground_state": {"method": "r²SCAN+rVV10", "program": "dft", "energy_above_hull_meV_per_atom": 97, "magnetic_order": "none"}, "notes_on_the_results": {"notes": ["By Löwdin's projections, N's p orbital along the axis of Vzz holds 1.56 electrons, and the two across it 1.15 each on average. These counts move charge from anions to cations, so they compare only between sites with like neighbours, and to about 0.03 electron. In our tests such counts followed large changes of a gradient, but not always those of about 10%.", "Where the asymmetry is near 1, Vzz's sign and axis say little.", "The remaining notes are on the crystal's structure and ground state.", "Its volume ends 9% smaller than in the measured structure from which it began. The calculation leaves out thermal and zero-point expansion."]}, "run_times": {"this_property": ["r²SCAN+rVV10 single point with electric field gradients (62 atoms, 84 k-points): 23 s on 16 vCPUs (AMD EPYC).", "r²SCAN+rVV10 single point (62 atoms, 84 k-points): 36 s on 16 vCPUs (AMD EPYC).", "Together these used 16 vCPU-minutes."]}}